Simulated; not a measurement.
{"formula": "Ba2ZnIn3", "space_group": "Cm", "property": "electron–phonon coupling and superconductivity", "method": {"name": "Harmonic phonons and their coupling to the electrons by linear response in r²SCAN, without spin–orbit coupling, and then the isotropic Eliashberg equations, with an assumed μ* of 0.13, the conventional value (arXiv:cond-mat/9604124), which we take at the phonons' root mean square energy", "program": "dft", "known_error": "In our tests on 39 superconductors it gave 0.3 to 5.5 times the measured transition temperature, and typically 1.3 times, on 20 its λ was typically 1.5 times the value inferred from experiment, and a few metals that hardly superconduct, or don't, got transitions of up to 12 K."}, "notes": ["The mesh of phonons stands for a supercell 12 Å wide. The electrons' smearing of 0.4 eV, with which the phonons were calculated, can hide a weak charge-density wave. For the sums over the Fermi surface, the phonons and their coupling were interpolated onto a much denser mesh.", "Our own script gets the gap at 0 K, which is Δ and not 2Δ, from the isotropic transition by Mitrović's fit, the coherence length from that gap, and the penetration depth from λ and the plasma energy, as means over directions for a crystal without defects."], "caution": "Some of these results are doubtful; see the notes after them.", "values": {"electron_phonon_coupling_lambda": 0.44, "lambda_by_the_element_that_moves": {"Ba": 0.16, "Zn": 0.07, "In": 0.21}, "three_lowest_branches_share_of_lambda_percent": 27, "most_strongly_coupled_share_of_the_zone_that_gives_half_of_lambda_percent": 44, "superconducting_temperature_K": 0.32, "superconducting_temperature_at_other_mu_star_K": {"0.10": 0.65, "0.16": 0.13}, "superconducting_temperature_anisotropic_K": 0.33, "superconducting_temperature_by_mcmillans_formula_K": 0.36, "superconducting_temperature_by_allen_and_dynes_formula_K": 0.37, "superconducting_gap_meV": 0.048, "london_penetration_depth_nm": 81, "coherence_length_nm": 1500, "sommerfeld_coefficient_with_phonon_enhancement_mJ_per_K2_per_mol_of_formula_units": 8.7, "states_of_both_spins_at_fermi_level_per_eV_per_atom": 0.43, "plasma_energy_eV": 2.9, "root_mean_square_fermi_speed_1e6_m_per_s": 0.49, "coupling_weighted_logarithmic_mean_phonon_energy_meV": 8.9, "coupling_weighted_root_mean_square_phonon_energy_meV": 10, "lambda_times_mean_square_phonon_energy_meV2": 45, "phonon_energy_below_which_half_of_lambda_lies_meV": 9.1, "highest_phonon_energy_meV": 18}, "structure": {"cell": {"a": 12.029, "b": 5.131, "c": 8.532, "beta": 135.03}, "sites": [["Ba", "2a", 0, 0, 0], ["Ba", "2a", 0.1038, 0, 0.6036], ["Zn", "2a", 0.3846, 0, 0.5588], ["In", "2a", 0.3907, 0, 0.2138], ["In", "2a", 0.7012, 0, 0.01], ["In", "2a", 0.7219, 0, 0.4019]], "relaxed_in": "r²SCAN", "starting_structure": "a calculated one from the Alexandria database"}, "ground_state": {"method": "r²SCAN", "program": "dft", "energy_above_hull_meV_per_atom": 16, "magnetic_order": "none"}, "notes_on_the_results": {"notes": ["The anisotropic transition temperature is from equations that let the gap vary over the Fermi surface, and follow the density of states away from the Fermi level. At a quarter of that temperature, the middle 90% of the states at the Fermi level have gaps of 0.041 to 0.057 meV, a spread of 32% of their mean. With a transition under 1 K, that spread is unsure, and isn't among the values.", "With an eighth of the points on the mesh for the Fermi surface, λ comes out within 1%, and the transition within 0.1 K. The full mesh's density of states is within 3% of the converged one. The phonons' own mesh wasn't refined. At q = (0, 0, 0.5), q = (0.5, 0.5, 0), q = (0.5, 0.5, 0.5), q = (0.5, 0.5, −0.5) and q = (1, 0, −1) in the reciprocal axes of the cell that is given, where a distortion would double the primitive cell, the phonons are merely interpolated, so an instability there could be missed."]}, "run_times": {"this_property": ["r²SCAN single point, 2 runs (6 atoms): 8 s (45 k-points) and 28 s (500 k-points) on 4 vCPUs (Intel Xeon).", "r²SCAN relaxation (6 atoms, 180 k-points, 4 steps): 8 s on 16 vCPUs (Intel Xeon).", "r²SCAN DFPT electron–phonon coupling with its ground state, Boltzmann resistivity and Eliashberg equations (6 atoms, 324 k-points, 12-point q-mesh, 6,144-point fine k- and q-mesh): 46 min on 60 vCPUs (Intel Xeon).", "Together these used 46 vCPU-hours."]}}